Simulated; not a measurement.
{"property": "binding of a point defect to a dislocation", "host": "Si", "host_structure": "diamond-cubic", "dislocation": "perfect screw dislocation", "burgers_vector": "1/2⟨110⟩, 3.85 Å long", "line": "⟨110⟩", "form": "glide set, reconstructed with a double period, which in r²SCAN lies 0.08 eV/Å above the lowest form found", "defect": "Se in place of Si", "series": ["Substitutes for Si, and its vacancy, at the perfect screw dislocation (glide set) in Si, by defect", "Se in place of Si at the dislocations of Si, by dislocation", "Substitutional Se at the perfect screw dislocation (glide set) in diamond-cubic elements, by host"], "definition": "The defect's energy in the perfect crystal less that at its best place found at the core, each over the same cell without it, so that a positive value means attraction. The defect is defined by the atoms added and removed, and may take any shape. The main value has the Fermi level at the middle of each method's own gap, and on each side the charge that HSE06 makes stable there, among those found. The cores' own bands keep their filling.", "cell": "A periodic cell of 576 atoms, 15.4 Å long along the line, has two straight dislocations of opposite sign. Each lies 19 Å from the nearest other, and the cell was strained to cancel its mean stress, except along the line. They were begun undissociated, and the cell is too small for widely split partials. One dislocation takes the defect.", "method": "Plane-wave PAW DFT in our DFT code, at 0 K, with no vibrations or spin–orbit coupling. Every run has a cutoff of 330 eV (the middle of its fade, and below the program's default for many elements) and Gaussian smearing of 0.01 eV. r²SCAN relaxed the structures, at its own lattice. The values in HSE06 and a dielectric-dependent r²SCAN hybrid (8.5% exact exchange, which is 1/ε∞ in r²SCAN) are single points on those. Each supercell's energy follows our DFT code's search for lower electronic states, magnetic ones included. The reference is a perfect supercell of 576 atoms with the same length along the line. Forces are under 0.02 eV/Å, at the k-point (¼, ¼, ¼). Charged cells have Kumagai and Oba's correction, with r²SCAN's static permittivity (a mean of 11.7), and the two cells are aligned by the potential at the atoms farthest from the cores. A charge counts only where our own test finds its carriers bound to the defect, and not spread through the cell or along a core. A carrier that only a hybrid's own relaxation would trap is missed.", "search": "At the core the learned potential PET-MAD made 63 relaxations, from unlike sites and from random leaps. At each charge of the main search another learned potential relaxed 41 starts. DFT relaxed 17 structures: the lowest of those and some sites picked for their strain or bonding, and at other charges its own lowest. The perfect crystal was searched likewise, with 6 in DFT.", "known_errors": "This kind of calculation missed its small check against measurements. In Si, r²SCAN binds neutral O 44% and neutral B 90% more strongly than measured, and neutral Au 53% more weakly, though measurements average over sites. A weaker check of sites, mostly against images of nitride alloys, passed with 9 of 10: in eight cases in GaN, AlN and diamond (four from one experiment) r²SCAN puts the solute on the observed side of the core, as its size alone would, and in GaN it picks the dislocation that gathers more Al, but not the one that gathers more Mg. Binding energies in other hosts, and the charge levels, are unchecked. In 15 repeats, a cell with 1.8 times the atoms changed r²SCAN's binding by 0.025 eV (3%) on average, and by up to 0.08 eV (20%) for a charged dopant in GaAs. In 5, a longer line changed it by 0.016 eV (1%) on average. In 29 random cases, two searches from different seeds, one twice as wide and neither with exchanges of atoms, gave main values within 0.05 eV in 25. For a vacancy and an interstitial in SiC they differed by 0.6 and 0.7 eV (19 and 66%). In 6 cases the energy at some charge differed by over 0.1 eV, so the other charges and the levels are less sure. On 67 bindings in 14 semiconductors, r²SCAN in VASP differed by 0.024 eV (2%) on average, and at most by 0.18 eV (43%), for Cu in InP. That leaves out five in which VASP ended in another spin state, and those in which it gave no value. In 58 tests of r²SCAN, PBEsol and RPBE on small cells, these settings gave forces within 0.5% of those at 600 eV with the default cores.", "doubts": ["Some of these results are doubtful; see the notes after them."], "charge": {"at_the_core": 1, "in_the_perfect_crystal": 1}, "binding_energy_eV": {"r²SCAN": 0.99, "HSE06": 1.04, "dielectric-dependent r²SCAN hybrid": 1.08}, "agreement": "All find attraction. They span 0.09 eV, or 9% of their mean size.", "by_charge": {"+2": {"r²SCAN at the core": "3 Si at 2.37–2.44 Å, 0.0 μB, but not stable while the clean core is neutral, so the core itself may hold these carriers", "r²SCAN in the perfect crystal": "4 Si at 2.52 Å, 0.0 μB"}, "+1": {"r²SCAN at the core": "3 Si at 2.36–2.43 Å, 1.0 μB", "r²SCAN in the perfect crystal": "4 Si at 2.54 Å, 1.0 μB", "binding_eV": {"r²SCAN": 0.99, "HSE06": 1.04}}, "0": {"r²SCAN at the core": "3 Si at 2.35–2.76 Å, 0.0 μB", "r²SCAN in the perfect crystal": "4 Si at 2.55–2.56 Å, 0.0 μB", "binding_eV": {"r²SCAN": 1.2, "HSE06": 1.35}}, "−2": {"r²SCAN at the core": "leaves electrons in a band", "r²SCAN in the perfect crystal": "leaves electrons in a band"}}, "charge_levels": {"about": "Transitions between the charges that count, in eV above the perfect crystal's valence edge, so with no shallow, hydrogen-like ones. HSE06 has only the charges that r²SCAN makes stable in or near its gap, at the core or in the crystal. The core's are given only within the window in which the clean core stays neutral, as judged by the clean array's bands and by opening a bond to trap two carriers.", "r²SCAN": {"crystal's_gap": 0.77, "in_the_perfect_crystal": {"+2/+1": 0.23, "+1/0": 0.58}, "window": [0.21, 0.57], "at_the_core": {"+1/0": 0.37}, "binding_eV_with_the_Fermi_level_at_the_window's_ends": [0.97, 1.19]}, "HSE06": {"crystal's_gap": 1.15, "in_the_perfect_crystal": {"+2/+1": 0.56, "+1/0": 0.92}, "window": [0.22, 0.95], "at_the_core": {"+1/0": 0.61}, "binding_eV_with_the_Fermi_level_at_the_window's_ends": [0.71, 1.35]}}, "by_place": {"about": "r²SCAN's binding at each unlike place that it relaxed, with the charge 0 there and in the perfect crystal.", "columns": ["x from the core's middle (Å)", "y", "the clean site's volume (% over the crystal's)", "nearest atoms", "binding (eV)"], "rows": [[0.7, 0.3, 4.5, "3 Si at 2.35–2.76 Å", 1.2], [2.9, 2.5, 1.9, "3 Si at 2.37–2.50 Å", 1.17], [0.7, -0.6, 4.5, "3 Si at 2.36–2.43 Å", 1.13], [0.8, -0.5, 4.7, "3 Si at 2.36–2.43 Å", 1.13], [2.9, 2.6, 2.0, "3 Si at 2.39–2.46 Å", 1.1], [0.8, -2.8, 4.9, "4 Si at 2.43–2.81 Å", 0.91], [-4.1, 0.6, -3.7, "4 Si at 2.41–2.70 Å", 0.78], [-9.4, -9.8, 0.1, "4 Si at 2.53–2.55 Å", 0.21, "between the dislocations"]]}, "structures_in_r²SCAN": {"about": "Of the main states. Atoms are given in Å from the guest, with z along the line, and at the core y normal to {111}. The crystal's nearest neighbours are 2.36 Å apart. A Löwdin charge depends on its basis, and suits only a comparison of the two places.", "clean_core": {"period_ang": 7.7, "in_7.70_ang_of_line": {"rings_of_3_4_5_or_7_atoms": {"5": 4, "7": 8}, "atoms_without_their_four_usual_neighbours": {}}, "shortest_and_longest_bonds_ang": {"Si–Si": [2.29, 2.52]}, "least_and_greatest_bond_angle_deg": [92, 126]}, "at_the_core": {"ang_from_the_core's_middle": 1.0, "clean_site's_Voronoi_volume_percent_over_the_crystal's": 4.5, "clean_site's_neighbours": {"Si": 4}, "electron's_potential_energy_at_the_clean_site_over_the_far_atoms'_eV": -0.15, "nearest_atoms": "3 Si at 2.36–2.43 Å", "ang_off_its_site": 0.29, "host_atoms_that_moved_over_0.3_bonds": 0, "Lowdin_charge_e": 0.02, "moment_added_to_the_cell_muB": 1.0, "guest's_Hirshfeld_moment_muB": 0.04, "charge_correction_eV": 0.06, "atoms": ["Se 0.00 0.00 0.00", "Si -1.60 1.19 -1.27", "Si 2.21 0.98 -0.02", "Si -0.06 -2.30 -0.77", "Si 0.14 0.04 3.35", "Si 1.09 -3.04 1.22", "Si -3.55 0.27 -0.17", "Si 3.17 0.15 -2.06", "Si 3.28 0.15 1.88", "Si -0.07 -2.25 3.07", "Si -1.40 3.46 -0.78", "Si 1.94 3.30 0.54", "Si -2.32 -2.88 -1.32", "Si -3.46 -2.05 0.49", "Si 1.07 -2.97 -2.69", "Si -1.58 1.17 -3.72", "Si 3.29 -2.19 1.52"]}, "in_the_perfect_crystal": {"nearest_atoms": "4 Si at 2.54 Å", "ang_off_its_site": 0.0, "host_atoms_that_moved_over_0.3_bonds": 0, "Lowdin_charge_e": 0.04, "moment_added_to_the_cell_muB": 1.0, "guest's_Hirshfeld_moment_muB": 0.05, "charge_correction_eV": 0.07, "atoms": ["Se 0.00 0.00 0.00", "Si 0.00 2.54 0.00", "Si 1.20 -0.85 -2.07", "Si -2.39 -0.85 0.00", "Si 1.20 -0.85 2.07", "Si -0.02 0.01 -3.87", "Si -0.02 0.01 3.88", "Si -1.13 3.15 -1.95", "Si -2.22 -3.18 0.00", "Si -1.13 3.15 1.95", "Si 1.11 -3.18 -1.92", "Si -3.35 0.01 -1.95", "Si 2.26 3.15 0.00", "Si 1.11 -3.18 1.92", "Si -3.35 0.01 1.95", "Si 3.37 0.01 -1.92", "Si 3.37 0.01 1.92"]}}, "notes_on_the_results": {"doubts": ["With the guest replaced by Si again, the dislocation relaxed up to 0.46 eV below the clean cell in r²SCAN. In every method such a fall is taken off the binding of each state whose core has changed in that way, which the main one's hasn't. A state that is only about halfway there is unsure by the whole fall, and a level includes any difference between its two charges' falls."]}, "run_times": ["r²SCAN relaxation of the host alone in the dipole's cell, with a search for lower electronic states, in our DFT code (576 atoms): 301 s on 32 vCPUs (AMD EPYC).", "a search of a defect's sites and shapes, with the learned potential PET-MAD, 2 runs (576 atoms): 168 to 188 s each on 16 vCPUs (AMD EPYC, Intel Xeon).", "r²SCAN relaxation of the defect in the dipole's cell, with a search for lower electronic states, in our DFT code, 17 runs (576 atoms): 29 to 182 s each on one H100.", "relaxations with a learned potential, and not DFT, 8 runs (576 atoms): 3 to 9 s each on one shared H100.", "r²SCAN relaxation of the host after the guest has left, in the dipole's cell, with a search for lower electronic states, in our DFT code, 3 runs (576 atoms): 26 to 27 s each on one H100.", "HSE06 single point of the defect in the dipole's cell, with a search for lower electronic states, in our DFT code, 3 runs (576 atoms): 52 to 54 s each on one H100.", "HSE06 single point of the host alone in the dipole's cell, with a search for lower electronic states, in our DFT code (576 atoms): 44 s on one H200.", "r²SCAN relaxation of carriers that the clean core traps, in the dipole's cell, with a search for lower electronic states, in our DFT code, 2 runs (576 atoms): 362 to 719 s each on 32 vCPUs (AMD EPYC).", "dielectric-dependent r²SCAN hybrid single point of the defect in the dipole's cell, with a search for lower electronic states, in our DFT code (576 atoms): 67 s on one H100.", "dielectric-dependent r²SCAN hybrid single point of the host alone in the dipole's cell, with a search for lower electronic states, in our DFT code (576 atoms): 59 s on one H200.", "r²SCAN relaxation of the host alone in the perfect supercell, with a search for lower electronic states, in our DFT code (576 atoms): 321 s on 32 vCPUs (AMD EPYC).", "r²SCAN relaxation of the defect in the perfect supercell, with a search for lower electronic states, in our DFT code, 6 runs (576 atoms): 30 to 69 s each on one H100.", "HSE06 single point of the defect in the perfect supercell, with a search for lower electronic states, in our DFT code, 3 runs (576 atoms): 51 to 53 s each on one H100.", "HSE06 single point of the host alone in the perfect supercell, with a search for lower electronic states, in our DFT code (576 atoms): 47 s on one H100.", "dielectric-dependent r²SCAN hybrid single point of the defect in the perfect supercell, with a search for lower electronic states, in our DFT code (576 atoms): 69 s on one H100.", "dielectric-dependent r²SCAN hybrid single point of the host alone in the perfect supercell, with a search for lower electronic states, in our DFT code (576 atoms): 56 s on one H200."]}